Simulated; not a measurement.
{"property": "hyperfine couplings of a paramagnetic defect, as ESR and ENDOR would see them", "host": "β-Ga₂O₃", "formula": "Ga2O3", "defect": "S on a site of O next to S on a site of O", "symbol": "S_O–S_O", "charge": 1, "spin_S": "1/2", "lies_on": "site 1 of O's 3 kinds (3 Ga at a mean 1.91 Å in the crystal) and site 1 of O's 3 kinds (3 Ga at a mean 1.91 Å in the crystal)", "method": "Every coupling is calculated by DFT, and not measured, in the plane-wave PAW program VASP 6.6.1 (a patched build), with the tensors as in Szász, Hornos, Marsman and Gali (Phys. Rev. B 88, 075202). Each is under its method's name: the screened hybrid HSE06; DD-PBE0, an unscreened hybrid with a share of 1/ε∞ = 0.265 of exact exchange (with ε∞ from r²SCAN in our DFT code); the meta-GGA r²SCAN; or the GGA PBEsol. With less exact exchange a trapped carrier tends to spread further. The cell has 170 sites, on r²SCAN's lattice from our DFT code, with the Γ point alone, a cutoff of 405 eV and the PAW files Ga_d_GW, O and S_GW. The starting structure and the spin came from an earlier search over sites, shapes and spins, in r²SCAN and HSE06 in our DFT code. HSE06 relaxed it at that spin, aiming at forces under 0.05 eV/Å. Each method was then made self-consistent at that one structure and spin, from HSE06's orbitals. The contact term includes VASP's perturbative term for the core's polarisation at O, which VASP finds with a GGA's potential in every method. It leaves out the frozen core's polarisation at Ga and S. The calculation is scalar-relativistic, with no spin–orbit coupling, and so has no g shift and no orbital term. It has no vibrations either. Nuclear spins, moments and abundances are from EasySpin's table, after Stone (IAEA INDC(NDS)-0658 and 0650).", "lab_check": "For nuclei other than transition-metal guests' own, the method passed its check against 73 measured couplings of 45 centres: HSE06's median error in a coupling's size was 7%, with 65 within 30%. DD-PBE0's was 7%, r²SCAN's 10% and PBEsol's 19%. HSE06's median error in 16 measured quadrupole couplings' sizes was 8%, and 58 of 71 centres had the point group of their source's model. Signs weren't checked, and many of the measured values were read from abstracts or from others' tables. Another 8 measured centres have no finished calculation.", "known_error": "In tests in HSE06 on a few centres, the largest coupling of the atom with the most spin changed by up to 7% in a cell twice as large (5 centres, in SiC, AlN, Si₃N₄ and HfO₂), by up to 3% with a higher cutoff and finer grids (9 centres), and by under 1% when relaxed further (10). In the first two of those tests, weaker couplings changed by up to 11% and 6%. All of those were at the Γ point. For five more centres in smaller cells of InGaZnO₄, In₂O₃ and ZnO, three of them at a mean-value point, the higher cutoff and finer grids changed none by over 4%. In narrower gaps the spin reaches further, and the errors are larger: for Se⁺ in Si, in PBEsol, 512 sites on a mesh changed the nearest Si's coupling by about 20%, and a weaker one by over a factor of two. Each PAW file was tested on a few small radicals or free ions, against all-electron X2C in PySCF in the same functional, with the coupling's operator by our own code. Each isotope below has VASP's error in a for the worst test with s-like spin, and for the worst with pure p or d spin, whose a comes from polarisation alone, where there was such a test. Those errors are percentages of the all-electron HSE06 value, and a positive one lies on the side away from zero. With p or d spin, much of r²SCAN's and PBEsol's difference from HSE06 in a is this error in the core's treatment, so b and the atoms' spins compare the functionals more fairly. The field gradients weren't tested in that way. Quadrupole couplings of B, Zn, Ga, Ge and In may be somewhat off. Searching 61 defects again, with three times the random moves, found a lower state at 7 of their 183 stable charges (4%).", "definitions": "Couplings are for H = S·A·I, with the state's whole spin S, and include the sign of the isotope's magnetic moment. The isotropic part a is the contact term. The axial part b is half of the dipolar principal value of largest size, so an axial tensor has a + 2b along its axis and a − b across it. At g = 2, 28.0 MHz splits a line by 1 mT. Vzz is the electric field gradient's principal value of largest size, and η is |Vxx − Vyy|/|Vzz|. In the methods other than HSE06, b and Vzz are from the principal values whose axes lie nearest to HSE06's. An atom's spin is the net spin, in electrons, of all the space that is nearer to it than to any other atom, so a vacancy's is shared among its neighbours. The parts by angular momentum are those within its PAW sphere, which misses much of a diffuse orbital and can take in some of a neighbour's. Places are in Å from the defect's middle. They and the axes are in the Cartesian frame of the primitive cell below. A small v is a vacancy.", "notes": ["In the search this charge was never the lowest, at any Fermi level in the gap, so it would be seen only out of equilibrium, as after light or irradiation."], "structure_in_HSE06": {"in_words": "One S lies 0.37 Å from a 3-fold site of O, with 3 Ga at 2.22 to 2.36 Å and 1 S at 2.44 Å. One S lies 0.37 Å from a 3-fold site of O, with 3 Ga at 2.22 to 2.36 Å and 1 S at 2.44 Å. Those two atoms are 2.44 Å apart.", "atoms_as_element_x_y_z_spin": ["S -0.88 0.72 0.45 0.37", "S 0.88 -0.72 -0.45 0.37", "Ga 1.81 -0.76 1.56 0.00", "Ga -1.81 0.76 -1.56 0.00", "Ga -1.62 -0.90 1.91 0.00", "Ga 1.62 0.90 -1.91 0.00", "Ga 1.58 -2.42 -1.93 0.05", "Ga -1.58 2.42 1.93 0.05"]}, "spin_on_all_atoms_by_element": {"HSE06": {"Ga": 0.1, "O": 0.16, "S": 0.74}, "DD-PBE0": {"Ga": 0.1, "O": 0.15, "S": 0.74}, "r²SCAN": {"Ga": 0.1, "O": 0.18, "S": 0.73}, "PBEsol": {"Ga": 0.11, "O": 0.21, "S": 0.68}}, "isotopes": {"³³S": {"I": "3/2", "γ/2π_MHz/T": 3.272, "Q_barn": -0.0678, "natural_abundance_percent": 0.76, "tests_on_radicals": {"with s-like spin": {"all_electron_a_in_HSE06_MHz": 230, "VASP's_error_percent": {"HSE06": 1, "r²SCAN": -3, "PBEsol": 3}}, "with pure p spin": {"all_electron_a_in_HSE06_MHz": 34.3, "VASP's_error_percent": {"HSE06": -1, "r²SCAN": -18, "PBEsol": 18}}, "VASP's_error_in_b_in_HSE06_percent": 0}}, "⁶⁹Ga": {"I": "3/2", "γ/2π_MHz/T": 10.248, "Q_barn": 0.171, "natural_abundance_percent": 60.108, "tests_on_radicals": {"with s-like spin": {"all_electron_a_in_HSE06_MHz": 1783, "VASP's_error_percent": {"HSE06": -1, "r²SCAN": -3, "PBEsol": 0}}, "with pure p spin": {"all_electron_a_in_HSE06_MHz": -310, "VASP's_error_percent": {"HSE06": 22, "r²SCAN": 31, "PBEsol": 5}}, "VASP's_error_in_b_in_HSE06_percent": -2}}, "¹⁷O": {"I": "5/2", "γ/2π_MHz/T": -5.774, "Q_barn": -0.0256, "natural_abundance_percent": 0.038, "tests_on_radicals": {"with s-like spin": {"all_electron_a_in_HSE06_MHz": -275, "VASP's_error_percent": {"HSE06": 3, "r²SCAN": 15, "PBEsol": 6}}, "with pure p spin": {"all_electron_a_in_HSE06_MHz": -58.8, "VASP's_error_percent": {"HSE06": 5, "r²SCAN": 69, "PBEsol": 19}}, "VASP's_error_in_b_in_HSE06_percent": 2}}}, "about_the_shells": "No symmetry was imposed on the runs. The approximate point group has those of the crystal's operations that keep the nearby atoms within 0.07 Å (0.2 Å in a flexible network, if its bonds match), and the main spins and their couplings within 15%, in HSE06 or on a mesh if one was run. Spins and tensors are averaged over it, since the supercell and its k-point often have less symmetry than the defect. Where they split like nuclei by more than that, the group found is too low. A shell is the nuclei of one element that lie about as far from the defect's middle and whose principal values match within about 5% of the largest, by symmetry or by chance. Its values are their mean, and its place, neighbours and axis are those of one of them. Only the defect's own atoms, those with the most spin and the most strongly coupled are given, and none that lies nearly as close to the defect's image in the next cell. The values are for one frozen structure, whose spin can be gathered on fewer atoms than ESR finds. A real centre that hops or tunnels between like distortions shows their average, and one on another of the host's sites may differ.", "approximate_point_group": "Ci", "shells": [{"nucleus": "³³S", "count": 2, "role": "the defect's own and the one with the most spin in HSE06", "place_Å": "-0.88 0.72 0.45", "neighbours": "3 Ga at 2.22 to 2.36 Å and 1 S at 2.44 Å", "spin_on_each_atom": {"HSE06": 0.369, "DD-PBE0": 0.37, "r²SCAN": 0.363, "PBEsol": 0.34}, "spin_in_its_sphere_in_HSE06": {"s": 0.027, "p": 0.233, "d": 0.008}, "isotropic_a_MHz": {"HSE06": 116, "DD-PBE0": 117, "r²SCAN": 126, "PBEsol": 101}, "axial_b_MHz": {"HSE06": 37.7, "DD-PBE0": 37.9, "r²SCAN": 36.4, "PBEsol": 34.4}, "principal_values_in_HSE06_MHz": [191, 79.2, 77.3], "axis_of_b_in_HSE06": "0.84 -0.46 -0.27", "quadrupole_coupling_eQVzz/h_MHz": {"HSE06": -20.0, "DD-PBE0": -20.0, "r²SCAN": -19.1, "PBEsol": -18.4}, "η_in_HSE06": 0.6}, {"nucleus": "⁶⁹Ga", "count": 2, "place_Å": "1.58 -2.42 -1.93", "from_the_nearest_atom_with_the_most_spin_Å": 2.36, "neighbours": "5 O at 1.93 to 2.09 Å and 1 S at 2.36 Å", "spin_on_each_atom": {"HSE06": 0.051, "DD-PBE0": 0.051, "r²SCAN": 0.05, "PBEsol": 0.05}, "spin_in_its_sphere_in_HSE06": {"s": 0.011, "p": 0.019, "d": 0.011}, "isotropic_a_MHz": {"HSE06": 199, "DD-PBE0": 198, "r²SCAN": 206, "PBEsol": 230}, "axial_b_MHz": {"HSE06": 15.8, "DD-PBE0": 16.0, "r²SCAN": 15.7, "PBEsol": 15.1}, "principal_values_in_HSE06_MHz": [231, 184, 183], "axis_of_b_in_HSE06": "-0.16 0.75 0.64", "quadrupole_coupling_eQVzz/h_MHz": {"HSE06": 6.92, "DD-PBE0": 6.95, "r²SCAN": 6.93, "PBEsol": 6.9}, "η_in_HSE06": 0.78}, {"nucleus": "⁶⁹Ga", "count": 2, "place_Å": "-1.62 -0.90 1.91", "from_the_nearest_atom_with_the_most_spin_Å": 2.31, "neighbours": "5 O at 1.91 to 2.12 Å and 1 S at 2.31 Å", "spin_on_each_atom": {"HSE06": -0.002, "DD-PBE0": -0.002, "r²SCAN": -0.003, "PBEsol": 0.0}, "spin_in_its_sphere_in_HSE06": {"s": -0.002, "p": -0.002}, "isotropic_a_MHz": {"HSE06": -32.7, "DD-PBE0": -32.9, "r²SCAN": -39.2, "PBEsol": -28.0}, "axial_b_MHz": {"HSE06": 0.94, "DD-PBE0": 0.95, "r²SCAN": 1.08, "PBEsol": 0.76}, "principal_values_in_HSE06_MHz": [-34.5, -32.7, -30.8], "quadrupole_coupling_eQVzz/h_MHz": {"HSE06": -12.6, "DD-PBE0": -12.7, "r²SCAN": -12.7, "PBEsol": -12.1}, "η_in_HSE06": 0.5}, {"nucleus": "¹⁷O", "count": 2, "place_Å": "-3.44 2.28 1.43", "from_the_nearest_atom_with_the_most_spin_Å": 3.15, "neighbours": "3 Ga at 1.84 to 1.93 Å", "spin_on_each_atom": {"HSE06": 0.029, "DD-PBE0": 0.029, "r²SCAN": 0.032, "PBEsol": 0.034}, "spin_in_its_sphere_in_HSE06": {"s": 0.003, "p": 0.021}, "isotropic_a_MHz": {"HSE06": -22.6, "DD-PBE0": -22.6, "r²SCAN": -24.4, "PBEsol": -23.0}, "core's_part_of_a_in_HSE06_MHz": 3.15, "axial_b_MHz": {"HSE06": -4.32, "DD-PBE0": -4.3, "r²SCAN": -4.76, "PBEsol": -4.72}, "principal_values_in_HSE06_MHz": [-31.2, -18.3, -18.2], "axis_of_b_in_HSE06": "0.87 -0.36 -0.34", "quadrupole_coupling_eQVzz/h_MHz": {"HSE06": 6.86, "DD-PBE0": 6.85, "r²SCAN": 6.69, "PBEsol": 6.75}, "η_in_HSE06": 0.11}, {"nucleus": "⁶⁹Ga", "count": 2, "place_Å": "1.81 -0.76 1.56", "from_the_nearest_atom_with_the_most_spin_Å": 2.22, "neighbours": "3 O at 1.81 to 1.83 Å and 1 S at 2.22 Å", "spin_on_each_atom": {"HSE06": -0.002, "DD-PBE0": -0.002, "r²SCAN": -0.003, "PBEsol": 0.0}, "spin_in_its_sphere_in_HSE06": {"s": -0.002, "p": -0.003}, "isotropic_a_MHz": {"HSE06": -27.2, "DD-PBE0": -27.3, "r²SCAN": -31.2, "PBEsol": -22.7}, "axial_b_MHz": {"HSE06": -1.34, "DD-PBE0": -1.37, "r²SCAN": -1.7, "PBEsol": -0.91}, "principal_values_in_HSE06_MHz": [-29.9, -27.0, -24.7], "quadrupole_coupling_eQVzz/h_MHz": {"HSE06": 25.1, "DD-PBE0": 25.2, "r²SCAN": 23.7, "PBEsol": 23.5}, "η_in_HSE06": 0.66}, {"nucleus": "¹⁷O", "count": 2, "place_Å": "1.73 -0.77 -3.20", "from_the_nearest_atom_with_the_most_spin_Å": 2.88, "neighbours": "4 Ga at 1.87 to 2.12 Å", "spin_on_each_atom": {"HSE06": 0.015, "DD-PBE0": 0.015, "r²SCAN": 0.016, "PBEsol": 0.018}, "spin_in_its_sphere_in_HSE06": {"s": 0.001, "p": 0.012}, "isotropic_a_MHz": {"HSE06": -10.2, "DD-PBE0": -10.2, "r²SCAN": -10.6, "PBEsol": -10.7}, "core's_part_of_a_in_HSE06_MHz": 1.82, "axial_b_MHz": {"HSE06": -2.6, "DD-PBE0": -2.58, "r²SCAN": -2.82, "PBEsol": -2.93}, "principal_values_in_HSE06_MHz": [-15.4, -7.72, -7.43], "axis_of_b_in_HSE06": "0.04 -0.43 0.90", "quadrupole_coupling_eQVzz/h_MHz": {"HSE06": -1.9, "DD-PBE0": -1.89, "r²SCAN": -1.81, "PBEsol": -1.87}, "η_in_HSE06": 0.35}, {"nucleus": "⁶⁹Ga", "count": 2, "place_Å": "-4.45 3.80 1.15", "from_the_nearest_atom_with_the_most_spin_Å": 4.77, "neighbours": "4 O at 1.83 to 1.86 Å", "spin_on_each_atom": {"HSE06": 0.002, "DD-PBE0": 0.002, "r²SCAN": 0.003, "PBEsol": 0.003}, "spin_in_its_sphere_in_HSE06": {"s": 0.001, "p": 0.001, "d": 0.001}, "isotropic_a_MHz": {"HSE06": 12.9, "DD-PBE0": 12.5, "r²SCAN": 16.0, "PBEsol": 19.8}, "axial_b_MHz": {"HSE06": 1.22, "DD-PBE0": 1.21, "r²SCAN": 1.37, "PBEsol": 1.49}, "principal_values_in_HSE06_MHz": [15.3, 11.8, 11.6], "axis_of_b_in_HSE06": "-0.35 0.90 -0.27", "quadrupole_coupling_eQVzz/h_MHz": {"HSE06": -14.5, "DD-PBE0": -14.6, "r²SCAN": -14.4, "PBEsol": -14.5}, "η_in_HSE06": 0.98}, {"nucleus": "¹⁷O", "count": 2, "place_Å": "1.22 -3.84 -0.63", "from_the_nearest_atom_with_the_most_spin_Å": 3.14, "neighbours": "3 Ga at 1.84 to 1.95 Å", "spin_on_each_atom": {"HSE06": 0.014, "DD-PBE0": 0.013, "r²SCAN": 0.015, "PBEsol": 0.016}, "spin_in_its_sphere_in_HSE06": {"s": 0.001, "p": 0.011}, "isotropic_a_MHz": {"HSE06": -7.12, "DD-PBE0": -7.15, "r²SCAN": -7.61, "PBEsol": -7.04}, "core's_part_of_a_in_HSE06_MHz": 1.77, "axial_b_MHz": {"HSE06": -2.36, "DD-PBE0": -2.35, "r²SCAN": -2.57, "PBEsol": -2.63}, "principal_values_in_HSE06_MHz": [-11.8, -4.79, -4.73], "axis_of_b_in_HSE06": "0.12 0.97 -0.20", "quadrupole_coupling_eQVzz/h_MHz": {"HSE06": 5.36, "DD-PBE0": 5.34, "r²SCAN": 5.2, "PBEsol": 5.28}, "η_in_HSE06": 0.58}], "agreement_between_methods": {"about": "Each is against HSE06. The overlap is 1 − Σ|s − s′|/Σ(|s| + |s′|) over all atoms, and is 1 where their spins are the same. The counts and the mean are over the shells above that have a principal value of 5 MHz or more in HSE06, and the mean is of the changes' sizes, in the principal value whose axis lies nearest to that of HSE06's largest. DD-PBE0 has nearly HSE06's share of exact exchange in this host, so their agreement is little test.", "DD-PBE0": {"overlap_of_the_atoms'_spins": 1.0, "shells_with_the_same_sign_of_a": "8 of 8", "same_strongest_shell": true, "mean_change_in_the_largest_principal_value_percent": 1}, "r²SCAN": {"overlap_of_the_atoms'_spins": 0.98, "shells_with_the_same_sign_of_a": "8 of 8", "same_strongest_shell": true, "mean_change_in_the_largest_principal_value_percent": 11}, "PBEsol": {"overlap_of_the_atoms'_spins": 0.94, "shells_with_the_same_sign_of_a": "8 of 8", "same_strongest_shell": true, "mean_change_in_the_largest_principal_value_percent": 15}}, "host_crystal": {"space_group": "C2/m", "primitive_cell_Å": ["0.0000 3.0398 0.0000", "-1.3888 0.0000 5.6410", "6.1283 -1.5199 0.0022"], "supercell_matrix": [[-2, -2, -1], [-4, 1, 0], [1, -1, -2]], "nearest_image_Å": 12.6}, "run_times": ["a rough start in PBEsol or PBEsol+U, an HSE06 relaxation, and the couplings in HSE06 and then in the three other methods, in VASP (170 atoms): 6,719 s on 32 vCPUs (AMD EPYC)."]}